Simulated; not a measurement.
{"formula": "RbCuSbCl6", "space_group": "P1", "property": "orbital make-up of the electronic states", "method": {"name": "r²SCAN+U+rVV10 (U = 3 eV on Cu), with Löwdin's projections of the states", "program": "our DFT code", "known_error": "In our tests on eleven compounds of Cr to Ni, VASP's U, which acts on other orbitals than our DFT code's, gave the d states 1 to 9 points more of the valence edge, in one made the lowest empty state another band's, and moved the d states' centre up by up to 0.4 eV and the anion's p down by up to 0.6 in the five where those were compared, while another choice of orbitals often changes a share by 10 to 60% of itself."}, "notes": ["Our DFT code projects the states on free atoms' orbitals, made orthogonal by Löwdin's method, and our own script averages over energy, so counts and shares are approximate.", "A shell's centre is the mean energy of the middle 80% of its filled states, over all its element's atoms, and its marks are the means around their 10% and 90% points. Its count includes its share of the bonds, so a formally empty shell has one too.", "Energies are from the valence-band top, and states are counted down to −12 eV, or −17 for Rb 4p, Sb 5s, Sb 5p and Cl 3p. A shell may have gaps between its marks, so its centre is a mean and needn't be a level. Weight in a distant band can pull a mark far out, and the centre too.", "The U lowers the filled states of the shell that it acts on and raises the empty ones, so these figures depend on its size.", "The shares of the highest filled and the lowest empty state are means over any states that are degenerate with them. Those within 0.3 eV can differ, since a flatter band nearby can outweigh that state.", "The rest of the states lies in shells that aren't named, such as most elements' outer s, or in no orbital, as between the atoms. Most metals' empty p shells aren't projected on, so their neighbours' counts and shares take in part of that weight.", "These states are calculated without spin–orbit coupling, which would split Rb 4p and Sb 5p.", "The remaining notes are on the crystal's structure and ground state.", "In our tests on five chlorides and bromides, the gap in r²SCAN with a U was up to 1.5 eV too narrow.", "r²SCAN+U+rVV10 can choose the wrong magnetic order, or give one to a crystal that really has none."], "caution": "The crystal's structure or ground state is in some doubt; see the notes after the results.", "structure": {"cell": {"a": 6.522, "b": 7.211, "c": 5.827, "alpha": 91.08, "beta": 89.63, "gamma": 119.55}, "sites": [["Rb", "1a", 0, 0, 0], ["Cu", "1a", 0.6602, 0.332, 0.6521], ["Sb", "1a", 0.3375, 0.6706, 0.627], ["Cl", "1a", 0.0064, 0.7107, 0.4561], ["Cl", "1a", -0.0027, 0.4226, 0.8824], ["Cl", "1a", 0.4324, 0.9234, 0.9469], ["Cl", "1a", 0.3392, 0.2683, 0.4508], ["Cl", "1a", 0.5663, 0.5213, 0.9143], ["Cl", "1a", 0.713, 0.0813, 0.4543]], "relaxed_in": "r²SCAN+U+rVV10 (U = 3 eV on Cu)", "starting_structure": "a calculated one from the Alexandria database"}, "values": {"filled_shells": {"Rb 4p": {"electrons_per_atom": 6.0, "centre_eV": -8.95, "lower_mark_eV": -9.0, "upper_mark_eV": -8.9}, "Cu 3d": {"electrons_per_atom": 9.3, "centre_eV": -3.43, "lower_mark_eV": -4.8, "upper_mark_eV": -1.7}, "Sb 5s": {"electrons_per_atom": 1.9, "centre_eV": -7.1, "lower_mark_eV": -12.0, "upper_mark_eV": -0.4}, "Sb 5p": {"electrons_per_atom": 2.0, "centre_eV": null, "lower_mark_eV": null, "upper_mark_eV": -1.8}, "Cl 3p": {"electrons_per_atom": 5.5, "centre_eV": -2.0, "lower_mark_eV": -4.1, "upper_mark_eV": -0.5}}, "shares_within_0.3_eV_of_the_valence_band_top_percent": {"Cl 3p": 80, "Sb 5s": 12, "Cu 3d": 4, "Sb 5p": 2, "the rest": 1}, "shares_within_0.3_eV_of_the_conduction_band_bottom_percent": {"Cu 3d": 53, "Cl 3p": 44, "Sb 5p": 1, "the rest": 3}, "shares_of_the_highest_filled_state_percent": {"Cl 3p": 82, "Sb 5s": 11, "Cu 3d": 4, "Sb 5p": 2, "the rest": 1}, "shares_of_the_lowest_empty_state_percent": {"Cu 3d": 53, "Cl 3p": 42, "Sb 5p": 1, "the rest": 4}}, "ground_state": {"method": "r²SCAN+U+rVV10", "program": "our DFT code", "energy_above_hull_meV_per_atom": 54, "magnetic_order": "antiferromagnetic"}, "notes_on_the_results": {"notes": ["Part of Sb 5p lies far down, among the s bands, which pull its lower mark down to −14.6 eV, and can pull its centre too, which comes out at −4.67 eV, so neither is given as a value.", "The highest energy at which Rb 4p holds most of the states is −8.89 eV, and the next band begins 0.55 eV above that.", "The remaining notes are on the crystal's structure and ground state.", "The crystal's relaxation moved far from the starting structure.", "The electrons with a U may settle in several states, and this is the lowest that a search found in this cell."]}, "run_times": {"this_property": ["Our DFT code, r²SCAN+U+rVV10 single point with density of states (18 atoms, 60 k-points, 400-point k-mesh for the density of states, spin-polarised): 4.1 min on 16 vCPUs (Intel Xeon)."]}}